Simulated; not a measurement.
{"material": "amorphous Si₇₂Zr₂₀B₈ oxide", "family": "silicate glasses and oxynitrides", "design": {"base": "Si", "second": "B", "second_percent": 8, "third": "Zr", "third_percent": 20, "fourth": null, "fourth_percent": 0, "nitrogen": 0}, "nominal_atomic_percent": {"B": 2.7, "O": 66.22, "Si": 24.32, "Zr": 6.76}, "method": "One cell of this glass, which learned potentials quenched from the melt and DFT then relaxed. One cell's values scatter about the glass's. Springs kept the hot anions from pairing. So fast a quench leaves more disorder than a real glass has, and the composition may really crystallise or unmix. VASP then calculated the cells in r²SCAN+rVV10 at one k-point, without spin. A cell counts as relaxed if no force is over 0.15 eV/Å. A learned potential proposes how the ions follow a strain or a field, and directions in which it slides are pinned. That can leave one cell's modulus a fifth too high. The moduli are Voigt's averages, an upper bound. Neighbours are counted within 1.32 times the cation's usual distance to its three nearest anions, and their means are over the cations. The mean bond length averages each kind of bond's median. The formation energy is from the elements' crystals and molecules, whose runs had their own cutoff and k-meshes, with no correction. The electrons' responses are plain r²SCAN's. The spectrum is of independent electrons on a finer mesh, with the empty bands raised by HSE06's shift. Tauc's line is fitted where α is 30,000 to 200,000 per cm, and no gap is given where it ends well below the cells' lowest transitions. The index is at 633 nm, from ε∞ in a finite field, with that spectrum's dispersion.", "check_against_measurements": {"summary": "Against measurements on dense films and bulk glasses of oxides and oxynitrides, this method's mean error, and its root-mean-square error in a change, were: density 1% low and 5% (45 cases); Young's modulus 18% low and 21% (29 cases); index 1% high and 3% (34 cases); dielectric constant κ 3% low and 37% (76 cases); Tauc gap 13% low and 23% (31 cases, and 1 with no value). Over amorphous materials of all sorts, they were 1% high and 2% for 50 bond lengths, and 1% high and 13% for 53 coordination numbers. No formation energy or thermal conductivity was compared.", "properties": {"density": {"bar": "met", "least_change_taken_as_resolved": "12%"}, "Young's modulus": {"bar": "missed, with an error in a change of 21% (23% among films), against a bar of 11% and 64% for predicting no change", "least_change_taken_as_resolved": "26%"}, "refractive index": {"bar": "missed, with an error in a change of 4.1% among films, against a bar of 3.5% and 19% for predicting no change", "least_change_taken_as_resolved": "7%"}, "dielectric constant κ": {"bar": "missed, with an error in a change of 37% (45% among films), against a bar of 15% and 90% for predicting no change", "least_change_taken_as_resolved": "57%"}, "Tauc gap": {"bar": "missed, with an error in a change of 23%, against a bar of 9% and 39% for predicting no change", "least_change_taken_as_resolved": "26%"}, "mean bond length": {"bar": "missed, with an error in a change of 2.7% among films, against a bar of 2% and 22% for predicting no change", "least_change_taken_as_resolved": "4%"}, "mean coordination number": {"bar": "missed, with an error in a change of 13% (15% among films), against a bar of 10% and 69% for predicting no change", "least_change_taken_as_resolved": "17%"}}}, "atoms_in_the_cell": {"B": 4, "O": 66, "Si": 24, "Zr": 6}, "density_g_per_cm3": 2.64, "mean_coordination": 4.118, "mean_bond_length_angstrom": 1.7, "formation_energy_ev_per_atom": -3.003, "failures": ["It gave no elastic constants. They came out unstable, which this method's noise can cause."], "structure_from_the_learned_potential": {"cubic_cell_side_angstrom": 11.35, "positions_angstrom": {"B": [[10.514, 10.399, 3.348], [5.549, 5.492, 10.618], [2.047, 5.866, 10.055], [8.475, 6.375, 1.795]], "O": [[9.883, 4.941, 10.426], [6.223, 6.653, 10.849], [10.739, 7.383, 10.068], [3.799, 7.296, 1.08], [2.799, 6.856, 9.523], [8.085, 0.342, 9.34], [5.586, 6.831, 6.184], [10.972, 9.13, 3.125], [10.615, 7.183, 5.662], [5.021, 4.437, 6.93], [5.382, 4.696, 4.396], [3.393, 9.695, 0.325], [7.011, 11.288, 4.77], [8.051, 7.58, 1.288], [2.553, 3.898, 4.526], [6.238, 8.263, 8.175], [7.579, 2.591, 10.697], [5.272, 9.428, 5.978], [1.242, 8.869, 8.912], [9.142, 2.498, 8.476], [10.391, 5.775, 7.911], [8.647, 9.409, 8.12], [7.053, 3.099, 3.547], [9.491, 3.332, 2.37], [10.437, 2.492, 0.25], [4.885, 0.592, 7.347], [4.697, 4.983, 0.214], [9.609, 10.468, 4.432], [4.73, 2.075, 4.742], [5.866, 8.906, 0.907], [3.048, 0.525, 9.233], [10.305, 9.988, 10.038], [2.29, 1.713, 2.685], [1.122, 5.161, 9.417], [0.324, 2.575, 4.268], [4.327, 0.319, 2.197], [2.582, 1.606, 6.725], [9.456, 6.369, 2.737], [4.189, 9.203, 2.864], [2.181, 5.505, 0.064], [10.994, 2.427, 6.696], [3.619, 8.242, 7.557], [3.416, 6.11, 5.165], [1.503, 0.189, 0.033], [7.568, 8.837, 10.37], [8.946, 1.429, 3.783], [1.381, 6.884, 7.194], [4.041, 2.807, 8.631], [4.729, 2.933, 2.337], [0.286, 4.798, 5.869], [6.59, 2.605, 8.304], [3.475, 1.892, 0.228], [5.713, 4.828, 9.437], [3.289, 11.164, 4.547], [3.311, 5.256, 2.518], [1.23, 6.262, 3.652], [1.435, 2.401, 9.985], [1.947, 10.308, 2.331], [7.933, 5.232, 1.287], [1.034, 3.581, 1.429], [0.825, 9.002, 0.198], [10.903, 0.126, 2.612], [8.387, 6.827, 8.995], [10.395, 0.191, 8.081], [8.776, 0.976, 6.305], [9.366, 3.748, 4.957]], "Si": [[2.254, 7.745, 8.253], [2.4, 1.246, 10.522], [2.566, 5.416, 3.954], [8.634, 2.994, 3.708], [3.609, 1.378, 7.964], [3.385, 10.605, 3.027], [5.451, 3.201, 3.78], [7.784, 1.966, 9.219], [9.856, 1.539, 7.376], [8.568, 0.284, 4.849], [4.332, 8.776, 1.291], [0.099, 8.841, 10.098], [3.701, 1.782, 1.821], [4.837, 5.495, 5.7], [5.151, 8.188, 6.97], [10.905, 3.435, 5.436], [6.924, 7.942, 0.191], [1.867, 10.116, 0.72], [0.008, 6.185, 6.695], [9.318, 10.66, 8.932], [7.692, 8.299, 8.846], [3.514, 5.736, 1.022], [5.361, 3.689, 8.335], [9.854, 6.223, 9.352]], "Zr": [[5.196, 11.318, 5.531], [0.55, 3.854, 10.903], [11.324, 2.092, 2.194], [2.485, 2.012, 4.78], [8.807, 3.703, 0.383], [10.891, 7.287, 3.724]]}}, "structure_relaxed_by_dft": {"cubic_cell_side_angstrom": 11.343, "positions_angstrom": {"B": [[10.522, 10.396, 3.35], [5.543, 5.504, 10.6], [2.045, 5.854, 10.043], [8.458, 6.36, 1.785]], "O": [[9.858, 4.943, 10.427], [6.205, 6.672, 10.828], [10.734, 7.374, 10.06], [3.784, 7.286, 1.089], [2.793, 6.853, 9.519], [8.081, 0.342, 9.314], [5.572, 6.832, 6.184], [10.97, 9.117, 3.118], [10.604, 7.18, 5.659], [4.985, 4.435, 6.922], [5.373, 4.699, 4.395], [3.385, 9.687, 0.336], [7.015, 11.292, 4.754], [8.056, 7.566, 1.263], [2.551, 3.889, 4.535], [6.234, 8.277, 8.162], [7.563, 2.575, 10.687], [5.263, 9.436, 5.963], [1.241, 8.874, 8.918], [9.146, 2.501, 8.479], [10.381, 5.769, 7.909], [8.656, 9.399, 8.106], [7.054, 3.107, 3.559], [9.492, 3.346, 2.371], [10.425, 2.489, 0.245], [4.914, 0.601, 7.354], [4.694, 4.987, 0.205], [9.623, 10.473, 4.439], [4.724, 2.078, 4.74], [5.86, 8.901, 0.917], [3.056, 0.512, 9.233], [10.297, 9.983, 10.042], [2.302, 1.713, 2.69], [1.123, 5.144, 9.399], [0.323, 2.577, 4.267], [4.335, 0.312, 2.213], [2.597, 1.599, 6.732], [9.442, 6.344, 2.73], [4.178, 9.189, 2.875], [2.173, 5.497, 0.065], [11.003, 2.431, 6.7], [3.618, 8.246, 7.555], [3.401, 6.115, 5.15], [1.495, 0.178, 0.036], [7.559, 8.849, 10.356], [8.952, 1.439, 3.778], [1.377, 6.893, 7.197], [4.051, 2.802, 8.646], [4.748, 2.928, 2.327], [0.301, 4.802, 5.871], [6.6, 2.626, 8.277], [3.481, 1.87, 0.233], [5.712, 4.841, 9.416], [3.286, 11.162, 4.556], [3.311, 5.227, 2.512], [1.219, 6.239, 3.625], [1.436, 2.389, 9.984], [1.942, 10.306, 2.342], [7.898, 5.217, 1.283], [1.045, 3.567, 1.424], [0.817, 8.983, 0.213], [10.916, 0.13, 2.615], [8.374, 6.827, 8.991], [10.399, 0.188, 8.073], [8.781, 0.99, 6.3], [9.367, 3.754, 4.965]], "Si": [[2.254, 7.753, 8.252], [2.401, 1.232, 10.523], [2.56, 5.399, 3.943], [8.635, 3.005, 3.711], [3.626, 1.372, 7.972], [3.382, 10.596, 3.037], [5.45, 3.203, 3.78], [7.775, 1.967, 9.201], [9.861, 1.542, 7.376], [8.575, 0.292, 4.844], [4.324, 8.763, 1.3], [0.096, 8.834, 10.102], [3.712, 1.775, 1.827], [4.819, 5.499, 5.696], [5.146, 8.196, 6.962], [10.907, 3.441, 5.44], [6.917, 7.949, 0.184], [1.856, 10.102, 0.732], [0.01, 6.185, 6.697], [9.32, 10.652, 8.924], [7.686, 8.302, 8.835], [3.507, 5.724, 1.019], [5.358, 3.698, 8.324], [9.84, 6.218, 9.351]], "Zr": [[5.201, 11.33, 5.527], [0.55, 3.846, 10.891], [11.308, 2.089, 2.186], [2.461, 1.997, 4.788], [8.783, 3.693, 0.384], [10.875, 7.27, 3.72]]}}, "run_times": ["melt and quench on the learned potential PET-MAD-S 1.6 (with VASP's single points, to correct its pressure), 6 runs (98 to 100 atoms): 2,678 to 8,855 s each on 4 vCPUs (AMD EPYC, Intel Xeon).", "r²SCAN+rVV10 relaxation in VASP, 6 runs (98 to 100 atoms): 296 to 762 s each on 16 vCPUs (AMD EPYC, Intel Xeon).", "r²SCAN response to a field in VASP, 4 runs (98 to 100 atoms): 759 to 3,387 s each on 16 vCPUs (AMD EPYC, Intel Xeon).", "r²SCAN+rVV10 force constants in VASP, 4 runs (98 to 100 atoms): 410 to 549 s each on 16 vCPUs (AMD EPYC).", "r²SCAN+rVV10 elastic constants in VASP, 5 runs (98 to 100 atoms): 665 to 994 s each on 16 vCPUs (AMD EPYC, Intel Xeon).", "HSE06 levels in VASP, 4 runs (98 to 100 atoms): 159 to 238 s each on 16 vCPUs (AMD EPYC, Intel Xeon).", "r²SCAN optical spectrum in VASP, 4 runs (98 to 100 atoms): 718 to 1,317 s each on 16 vCPUs (AMD EPYC).", "r²SCAN response to a field in VASP (again, by damped steps, as the Born charges had missed their sum rule) (98 atoms): 1,080 s on 16 vCPUs (Intel Xeon).", "r²SCAN+rVV10 elastic constants in VASP, with no result: 1,149 s on 16 vCPUs (AMD EPYC)."]}